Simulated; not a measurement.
{"formula": "MnB4", "space_group": "Pnnm", "property": "the elastic constants, and the bulk, shear and Young's moduli", "method": {"name": "small strains, starting from the crystal as relaxed in r²SCAN+D4", "program": "our DFT code", "run_in": "r²SCAN+D4", "as_run": ["Our DFT code strained the relaxed crystal, in r²SCAN+D4."], "in_general": "The cell is strained slightly along each independent direction, its atoms are relaxed, and the elastic constants are read from the stresses, in the ground state's own method and magnetic order. The moduli are Hill's means for a dense polycrystal at 0 K. They say how a perfect crystal gives at first, and nothing of when it yields or breaks. Our DFT code, VASP or ABINIT gives the forces and stresses, and our own scripts fit the constants to them. Outside our DFT code they also relax the atoms, and they correct VASP's stress for its cutoff."}, "notes": ["Our DFT code strained the relaxed crystal, in r²SCAN+D4."], "values": {"bulk_modulus_in_GPa": 286, "shear_modulus_in_GPa": 268, "Young's_modulus_in_GPa": 613}, "structure": {"cell": {"a": 4.578, "b": 5.325, "c": 2.928}, "sites": [["Mn", "2a", 0, 0, 0], ["B", "4g", 0.166, 0.3696, 0], ["B", "4g", 0.2351, 0.6838, 0]], "relaxed_in": "r²SCAN+D4", "starting_structure": "a calculated one from the Materials Project"}, "notes_on_the_results": {"notes": ["Elastic constants in GPa (atoms relaxed under strains of about 2%, x along a and y in the plane of a and b): C₁₁ = 565, C₁₂ = 84.8, C₁₃ = 112, C₂₂ = 952, C₂₃ = 88.0, C₃₃ = 547, C₄₄ = 261, C₅₅ = 263, C₆₆ = 250.", "A polycrystal, by Hill's mean: bulk modulus 286 GPa, shear modulus 268 GPa, Young's modulus 613 GPa, Poisson's ratio 0.14.", "A scan of these strained cells with the program dftd4 found no sharp step in D4."]}, "run_times": {"this_calculation": ["Our DFT code, r²SCAN+D4 relaxation in a fixed cell for the elastic constants, 7 runs (20 atoms, 13×13×13 k-mesh, spin-polarised): from 2.9 min (3 steps) to 15 min (5 steps) on 16 vCPUs, summing to 57 min.", "dftd4, D4 dispersion coefficients under strain (20 atoms): 2 s on 4 vCPUs (AMD EPYC).", "Together these used 15 vCPU-hours."]}}